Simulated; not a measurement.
{"formula": "Ba2NiPt6P", "space_group": "R-3m", "property": "magnetic ground state among collinear orders", "method": {"name": "r²SCAN", "program": "dft", "known_error": "On metals of V to Ni other than oxides and halides in our tests, it told rightly whether a magnet has a net moment or is an antiferromagnet in 82 of 96, made strong magnets' net moments 14% too large on average, and gave moments to 13 of 22 that have no magnetic order. Its competing phases and elements may have used any of our builds. Put on one zero, their energies agreed within 0.13 meV per atom in nine of ten, but about one magnetic run in fifty ended in another state."}, "notes": ["The moments are spins alone, and a site's is that within a sphere whose radius is about 0.4 of its atom's shortest bond.", "The values with spin–orbit coupling rest on a further run, with no atom moved and the spins started along c. All the others leave it out.", "Moments that are too large can reverse the polarisation's sign, as they do in iron.", "In our tests r²SCAN made most magnetic metals' net moments too large, a few by over half. A weak moment can be several times too large, and even a large one may not be real."], "caution": "Some of these results are doubtful; see the notes after them.", "structure": {"cell": {"a": 6.467, "c": 17.145}, "sites": [["Ba", "6c", 0, 0, 0.2933], ["Ni", "3a", 0, 0, 0], ["Pt", "18h", 0.1367, 0.8633, 0.1181], ["P", "3b", 0, 0, 0.5]], "relaxed_in": "r²SCAN", "starting_structure": "a calculated one from the Alexandria database"}, "values": {"magnetic_order": "ferromagnetic", "kind_of_order_is_decided_in_this_method": true, "net_moment_μB_per_formula_unit": 1.0, "magnetisation_T": 0.057, "site_moments_μB": {"Ni": 0.83, "Pt": 0.05}, "spin_polarisation_at_fermi_level_percent": -25, "with_spin_orbit": {"sizes_of_spin_moments_μB": {"Ni": 0.76}, "net_spin_moment_μB_per_formula_unit": 0.93}, "without_it_on_the_same_k_points": {"sizes_of_spin_moments_μB": {"Ni": 0.82}, "net_spin_moment_μB_per_formula_unit": 0.98}, "list_of_orders": [{"order": "parallel spins", "energy_meV_per_magnetic_atom": 0}, {"order": "spins opposed in 2/3 of the Ni–Ni pairs at 6.47 Å and 1/3 at 6.83 Å", "energy_meV_per_magnetic_atom": 6.7}, {"order": "spins opposed in 2/3 of the Ni–Ni pairs at 6.47 Å and 2/3 at 6.83 Å", "energy_meV_per_magnetic_atom": 9.7}, {"order": "spins opposed in 1/3 of the Ni–Ni pairs at 6.47 Å and 1/3 at 6.83 Å", "energy_meV_per_magnetic_atom": 10.4}]}, "ground_state": {"method": "r²SCAN", "program": "dft", "energy_above_hull_meV_per_atom": 51}, "notes_on_the_results": {"notes": ["By their coarse meshes of k-points, the list's energies can be several meV off.", "The polarisation is averaged over about 0.1 eV, and is negative since it favours the minority spin.", "This is the lowest state found from six collinear starts. The list's distances and energies, per Ni, are from rougher runs with fewer k-points, on the structure relaxed from parallel spins. With the two compared states relaxed and with the full k-points, the best other state lies 8.1 meV per Ni higher. The list leaves out further states, from +38 up."]}}